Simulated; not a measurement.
{"formula": "La2MnGaO6", "space_group": "P2_1/c", "property": "lattice thermal conductivity", "of": {"temperature_K": 600}, "method": {"name": "the phonons' Boltzmann equation with three-phonon, four-phonon and isotope scattering but none by spins, and wave-like tunnelling between branches, on forces from r²SCAN+U", "program": "The DFT code, phono3py 4.13 and FourPhonon 1.3, with our own scripts for the force constants", "known_error": "In our test of r²SCAN near 300 K on 7 crystals with such strongly damped phonons, it was typically a factor of 1.4 from the measured value, and mostly too low. None of those was a metal or a magnet, or held hydrogen."}, "notes": ["The crystal is taken as perfectly ordered, and any mixing of its elements on one kind of site, as in a solid solution, would usually lower the conductivity, and greatly if their masses differ widely.", "The conductivity is a mean over directions, for the perfect lattice as it is at 0 K, whether or not that survives to this temperature.", "The force constants were fitted to the forces in 70 randomly displaced supercells, with Born charges found by perturbation theory with PBEsol+U, on the crystal as relaxed in that, with a U of 3.9 eV on Mn.", "The forces are those of the ferromagnetic state that was calculated, at 0 K. Heat that the spins carry is left out, and so is their scattering of phonons. That scattering would lower the lattice's part, above all where the spins are disordered. In our test at 300 K, MnF₂, MnO and MnTe, and NiO and Fe₂O₃ with a U, came out at 0.7 to 1.4 times their measured conductivities, but Cr₂O₃ at 3.4 times.", "The strongest bonds set the cubic forces' share, which says little of a loosely held atom.", "The carriers' medians are weighted by the heat that each mode carries, and that of the free path needn't be the product of the other two. These medians follow whichever modes still carry the heat, so more scattering can raise them.", "Branches are counted from the lowest at each wavevector.", "The phonons' mesh has 405 wavevectors, and a listed mode's share of the heat is that of all its equivalent wavevectors together. The modes nearest Γ also stand for the longer waves that the mesh misses, so their shares, and those of the lowest frequencies, depend on the mesh.", "Tunnelling between branches is in the conductivity, and is left out of the shares of the heat and of the medians.", "An element's sites are numbered in the order in which the structure lists them.", "The heat capacity and the diffusivity too are the vibrations' alone.", "Wavevectors q are in the reciprocal axes of the conventional cell.", "The remaining notes are on the crystal's structure and ground state.", "In our tests on oxides, the gap in r²SCAN with a U missed measured ones by 0.5 eV on average, and was about as often too wide as too narrow.", "r²SCAN+U can choose the wrong magnetic order, or give one to a crystal that really has none."], "caution": "Some of these results are doubtful; see the notes after them.", "structure": {"cell": {"a": 5.471, "b": 5.462, "c": 9.683, "beta": 123.35}, "sites": [["La", "4e", 0.2407, 0.0257, 0.7483], ["Mn", "2a", 0, 0, 0], ["Ga", "2d", 0.5, 0, 0.5], ["O", "4e", 0.1763, 0.2247, 0.4603], ["O", "4e", 0.2319, 0.717, 0.4582], ["O", "4e", 0.3406, 0.0111, 0.2659]], "relaxed_in": "r²SCAN+U (U = 1.7 eV on Mn)", "starting_structure": "a calculated one from the Materials Project"}, "values": {"conductivity_W_per_m_K": 2.4, "conductivity_by_axis_W_per_m_K": {"a": 2.7, "b": 2.4, "c": 2.5}, "principal_conductivities_W_per_m_K": [2.1, 2.4, 2.8], "isotopically_pure_conductivity_W_per_m_K": 2.4, "conductivity_in_100_nm_grains_W_per_m_K": 2.1, "conductivity_by_axis_within_one_100_nm_grain_W_per_m_K": {"a": 2.3, "b": 2.1, "c": 2.1}, "frequency_below_which_heat_is_carried_in_100_nm_grains_cm-1": {"50%": 64, "90%": 410}, "percent_of_heat_by_the_lowest_three_branches_in_100_nm_grains": 62, "lattice_thermal_diffusivity_mm2_per_s": 0.75, "isochoric_heat_capacity_MJ_per_m3_K": 3.24, "heat_carriers": {"median_free_path_nm": 16, "median_speed_km_per_s": 3.0, "median_lifetime_ps": 4.8, "percent_of_heat_capacity_that_carries_half_the_heat": 0.42}, "frequency_below_which_heat_is_carried_cm-1": {"50%": 55, "90%": 342}, "percent_of_heat_by_frequency_cm-1": {"0 to 50": 40, "50 to 100": 35, "100 to 150": 5, "150 to 200": 4, "200 to 250": 3, "250 to 300": 2, "300 to 350": 1, "350 to 400": 1, "400 to 450": 2, "450 to 500": 2, "over 500": 5}, "percent_of_heat_by_branch": {"1": 22, "2": 27, "3": 20, "4": 2, "5": 4, "6": 1, "7 to 60": 24}, "modes_that_carry_the_most_heat": [{"branch": 3, "at": "q = (1/9, 0, −1/5)", "equivalent_wavevectors": 2, "frequency_cm-1": 53, "speed_km_per_s": 6.5, "lifetime_ps": 11, "percent_of_heat": 4.3}, {"branch": 3, "at": "q = (1/9, 0, 0)", "equivalent_wavevectors": 2, "frequency_cm-1": 48, "speed_km_per_s": 5.6, "lifetime_ps": 11, "percent_of_heat": 3.3}, {"branch": 2, "at": "q = (0, 0, 1/5)", "equivalent_wavevectors": 2, "frequency_cm-1": 29, "speed_km_per_s": 3.5, "lifetime_ps": 22, "percent_of_heat": 2.7}, {"branch": 3, "at": "q = (0, 0, 1/5)", "equivalent_wavevectors": 2, "frequency_cm-1": 48, "speed_km_per_s": 5.5, "lifetime_ps": 9.0, "percent_of_heat": 2.7}, {"branch": 3, "at": "q = (1/9, 1/9, −1/5)", "equivalent_wavevectors": 4, "frequency_cm-1": 64, "speed_km_per_s": 5.7, "lifetime_ps": 4.8, "percent_of_heat": 2.5}, {"branch": 2, "at": "q = (0, 1/9, 0)", "equivalent_wavevectors": 2, "frequency_cm-1": 24, "speed_km_per_s": 3.5, "lifetime_ps": 22, "percent_of_heat": 2.3}, {"branch": 1, "at": "q = (1/9, 0, 0)", "equivalent_wavevectors": 2, "frequency_cm-1": 26, "speed_km_per_s": 3.5, "lifetime_ps": 18, "percent_of_heat": 2.1}, {"branch": 2, "at": "q = (1/9, 1/9, −1/5)", "equivalent_wavevectors": 4, "frequency_cm-1": 37, "speed_km_per_s": 3.3, "lifetime_ps": 12, "percent_of_heat": 2.1}], "heat_capacity_weighted_anharmonic_linewidth_percent_of_frequency": 6.8, "cubic_forces_at_classical_thermal_displacements_percent_of_harmonic": 21, "four_phonon_percent_of_heat_carrying_phonons_scattering": 11, "tunnelling_percent_of_conductivity": 32}, "ground_state": {"method": "r²SCAN+U", "program": "dft", "energy_above_hull_meV_per_atom": 15, "magnetic_order": "ferromagnetic"}, "notes_on_the_results": {"notes": ["The direction of the lowest principal value lies 17° from the normal to a and b.", "The conductivity would be 9% higher without four-phonon scattering, and unchanged in the relaxation-time approximation.", "Our own correction for the longest sound waves, which phono3py's mesh samples poorly, gives 12% of the conductivity.", "The grains' walls are taken to scatter every phonon. The conductivity in grains includes 0.78 W/(m K) of tunnelling, which was calculated again with the walls' scattering added to the modes' widths. The values by axis within one grain include tunnelling.", "Tunnelling isn't calculated again for the mean values without four-phonon scattering and with one isotope of each element, but is held at 0.78 W/(m K).", "By the fitted force constants, the lowest optical mode at Γ is 73 cm⁻¹, moving the atoms mostly along b, with 79% of its kinetic energy on La and 21% on O (11% on O2); and the lowest mode of the waves that double the cell, at q = (0, 0, 1/2), is 59 cm⁻¹, moving the atoms mostly along b, with 73% of its kinetic energy on La and 15% on O. A mode can be low because its atoms are heavy, so these shares needn't show which atom is held most loosely.", "At 600 K its phonons are strongly damped. Heat then also shifts their frequencies, which is left out, and can change the value by a third or more.", "A separate calculation of its harmonic spectrum, by frozen waves, found no imaginary mode at its own wavevectors.", "The remaining notes are on the crystal's structure and ground state.", "The gap depends on the magnetic order: on the k-points of the final runs in r²SCAN+U, an order with opposed spins at +1.0 meV per Mn has a gap about 0.4 eV wider than the given order's."]}, "run_times": {"this_property": ["Drawing of randomly displaced supercells: 2 s on 4 vCPUs (Intel Xeon).", "r²SCAN+U single point, 74 runs (spin-polarised): from 28 s (60 atoms, 12 k-points) to 1.9 min (100 atoms, 12 k-points) on 16 vCPUs, summing to 72 min.", "PBEsol+U single point, 4 runs (20 atoms, spin-polarised): from 12 s (24 k-points, light settings) to 17 s (36 k-points) on 4 vCPUs (AMD EPYC), summing to 57 s.", "PBEsol+U single point (20 atoms, 150 k-points, spin-polarised): 16 s on 16 vCPUs (AMD EPYC).", "PBEsol+U search for the lowest filling of the orbitals, 2 runs (20 atoms, 12 k-points, spin-polarised, light settings): 11 to 12 s each on 4 vCPUs (AMD EPYC).", "PBEsol+U relaxation (20 atoms, 36 k-points, spin-polarised, 7 steps): 15 s on 16 vCPUs (AMD EPYC).", "PBEsol+U single point with band energies, 3 runs (20 atoms, 150 k-points, spin-polarised): from 15 s (bands at 9 k-points) to 29 s (bands at 181 k-points) on 16 vCPUs (AMD EPYC), summing to 66 s.", "PBEsol+U DFPT permittivity and Born charges with their ground state (20 atoms, 96 k-points, further k-points of its own for the field's response, spin-polarised): 68 s on 16 vCPUs (AMD EPYC).", "phono3py and FourPhonon, phonon Boltzmann transport with three-phonon scattering and randomly sampled four-phonon processes, after a fit of force constants to given forces (20 atoms, 405 three-phonon q-points): 6.0 min on 16 vCPUs (AMD EPYC).", "Together these used 22 vCPU-hours."]}}